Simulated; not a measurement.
{"formula": "NaEuCr2O8", "space_group": "I-4m2", "property": "Bader charges", "method": {"name": "r²SCAN, with Bader's analysis of the density", "program": "our DFT code", "known_error": "In our tests on over 100 crystals, our DFT code's and VASP's mean charges of an element differed by 0.01 e in the median, and by about 0.3 e at most, in perchlorates, where our DFT code's match a calculation with all the electrons."}, "notes": ["A Bader charge is not an oxidation state: in a salt it's usually smaller, and in an alloy it also counts how the atoms share the space.", "Our own script averages the atoms' charges, and gives any maximum of the density on a bond between two like atoms of a non-metal or metalloid to those atoms.", "The remaining notes are on the crystal's structure and ground state.", "r²SCAN puts Eu's filled 4f levels too high, which narrows the gap of a compound of divalent Eu or closes it, and its volume can be 5% too small. It also binds trivalent Eu too weakly, by about 0.6 eV for each Eu atom beyond its usual error, in our test against measurement.", "Beside the open 4f shell of trivalent Ce, Eu or Yb, the gap in r²SCAN usually opens at the 4f levels, and was 4 to 8 times too narrow in our tests on five oxides.", "r²SCAN can choose the wrong magnetic order, or give one to a crystal that really has none."], "caution": "The crystal's structure or ground state is in some doubt; see the notes after the results.", "values": {"mean_charges_e": {"Na": 0.9, "Eu": 2.21, "Cr": 2.2, "O": -0.94}, "mean_basin_volumes_Å3": {"Na": 8.0, "Eu": 14.7, "Cr": 7.0, "O": 15.9}}, "structure": {"cell": {"a": 7.232, "c": 6.256}, "sites": [["Na", "2a", 0, 0, 0], ["Eu", "2c", 0, 0.5, 0.25], ["Cr", "2b", 0, 0, 0.5], ["Cr", "2d", 0, 0.5, 0.75], ["O", "8i", 0.183, 0, 0.6543], ["O", "8i", 0.3232, 0, 0.0859]], "relaxed_in": "r²SCAN", "starting_structure": "a guess, made by putting other elements into another crystal's structure, and relaxing or resizing it with learned potentials"}, "ground_state": {"method": "r²SCAN", "program": "our DFT code", "energy_above_hull_meV_per_atom": 0, "magnetic_order": "antiferromagnetic", "kind_of_order_is_decided_in_this_method": false}, "notes_on_the_results": {"notes": ["The remaining notes are on the crystal's structure and ground state.", "Its Eu has a moment of about 6 μB, which marks it as trivalent, or nearly so. The real trivalent ion has no moment in its ground state, since its orbital moment, which is left out here, cancels its spin. r²SCAN also puts its one empty majority-spin 4f level at or just above the Fermi level, which closes any real gap or makes it far too narrow.", "The magnetic order is undecided, since the states that were compared may fill their orbitals differently.", "A distortion to a lower symmetry shifts atoms by up to 0.05 Å, which is averaged out in the structure that is given."]}, "run_times": {"this_property": ["Our DFT code, r²SCAN single point with Bader charges (24 atoms, 120 k-points, spin-polarised): 2.6 min on 16 vCPUs (AMD EPYC)."]}}